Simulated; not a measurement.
{"formula": "Ag7PbP3S12", "space_group": "P2_1/c", "property": "a calculation that gave no result", "of": "relaxed structure and ground state", "method": {"name": "r²SCAN", "program": "ABINIT 10.8.3", "in_general": "The crystal is relaxed with density functional theory in ABINIT, a plane-wave PAW code, using r²SCAN, a meta-GGA functional, with spin. DFT starts from a learned potential's guess (PET-MAD or PET-OMat) where that lies near the starting structure, and from the starting structure too where the guess goes far. A few collinear magnetic orders are tried wherever a moment survives, and the relaxation keeps the starting symmetry unless such an order lowers it. All this is at 0 K, for perfectly ordered crystals, without zero-point energy, spin–orbit coupling, a Hubbard U or long-range dispersion forces. ABINIT's PAW files are the JTH set, which was made with PBE."}, "notes": ["Its times may leave out other runs that it had begun."], "structure": {"relaxed_in": null, "starting_structure": "a measured one from the Crystallography Open Database", "before_relaxation": {"space_group": "P2_1/c", "cell": {"a": 10.74, "b": 9.899, "c": 21.078, "beta": 118.68}, "sites": [["Ag", "4e", 0.0198, 0.1054, 0.4298], ["Ag", "4e", 0.0321, 0.6089, 0.5712], ["Ag", "4e", 0.3215, 0.1099, 0.2414], ["Ag", "4e", 0.3365, 0.6953, 0.0858], ["Ag", "4e", 0.3581, 0.6426, 0.9187], ["Ag", "4e", 0.3824, 0.5097, 0.5307], ["Ag", "4e", 0.3886, 0.1053, 0.7566], ["Pb", "4e", 0.0662, 0.5434, 0.2809], ["P", "4e", 0.0272, 0.7434, 0.417], ["P", "4e", 0.3133, 0.7493, 0.732], ["P", "4e", 0.3305, 0.2486, 0.4052], ["S", "4e", 0.0863, 0.2434, 0.6935], ["S", "4e", 0.1126, 0.2418, 0.0444], ["S", "4e", 0.115, 0.2376, 0.3516], ["S", "4e", 0.1424, 0.567, 0.4332], ["S", "4e", 0.173, 0.6031, 0.9599], ["S", "4e", 0.1973, 0.7095, 0.7837], ["S", "4e", 0.2389, 0.5788, 0.1696], ["S", "4e", 0.286, 0.5947, 0.66], ["S", "4e", 0.3788, 0.0693, 0.8726], ["S", "4e", 0.4021, 0.2494, 0.0137], ["S", "4e", 0.4211, 0.092, 0.3771], ["S", "4e", 0.4795, 0.2376, 0.1927]]}}, "notes_on_the_results": {"notes": ["The electrons did not reach self-consistency."]}, "run_times": {"this_calculation": ["The learned potential PET-MAD, first guess at the structure, which DFT may not use (92 atoms): 18 s on 4 vCPUs (Intel Xeon).", "ABINIT, r²SCAN single point, 2 runs (92 atoms, 4 k-points, spin-polarised, light settings): 2.4 to 2.6 h each on 16 vCPUs (AMD EPYC).", "The learned potential PET-OMat, finite-difference Hessian to precondition DFT's relaxation, 2 runs (92 atoms): 29 to 41 s each on 4 vCPUs.", "ABINIT, r²SCAN relaxation, 2 runs (92 atoms, 4 k-points): 87 min (4 steps) and 2.6 h (5 steps) on 32 vCPUs.", "ABINIT, r²SCAN single point, with its SCF unconverged, 2 runs (92 atoms, 12 k-points): 2.3 to 3.0 h each on 32 vCPUs.", "ABINIT, check of an input that wasn't run, unfinished: 2 s on 16 vCPUs (AMD EPYC).", "Together these used 379 vCPU-hours."]}}